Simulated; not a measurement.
{"conductor": "Cu (fcc)", "boundary": "Σ3 (112)[1-10] symmetric tilt boundary", "disorientation_deg": 60.0, "guest": "C", "series": ["The resistance that guests add to the Σ3 (112)[1-10] symmetric tilt boundary of Cu (fcc)", "The resistance that C adds to conductors' grain boundaries"], "method": "Landauer transmission at zero bias between two semi-infinite perfect crystals, from plane-wave PAW DFT in our DFT code, in r²SCAN, PBEsol and LAK (the meta-GGA of Lebeda, Aschebrock and Kümmel), all on one structure. The junction's potential comes from a slab of 80 atoms, with about 15 Å or more of each crystal, k-points that span 38 Å or more, a Gaussian smearing of 0.1 eV and no search for lower electronic states. Each crystal's potential comes from a bulk run of its own. The plane waves fade out smoothly around 450 eV in r²SCAN, 390 eV in PBEsol and 570 eV in LAK. The conductance per area, G, is averaged over the electrons' energies at 300 K, with the atoms at rest, and is summed over 1,592 inequivalent k-points in r²SCAN, which the program refined. With G₁ and G₂ the perfect crystals' ballistic conductances, the specific resistance is 1/G − (1/G₁ + 1/G₂)/2, a formula that takes the arriving electrons' directions to be randomised. 1 fΩ m² is 10⁻¹⁵ Ω m². Those sizes and methods are of the cell with 6.39 guests per nm². The clean boundary has the same cutoffs, in its own repeat.", "structure_found_by": "The clean boundary is flat, ordered and at 0 K. 1,000 trials on interatomic potentials, ranked by the learned potential PET-MAD, proposed its forms. r²SCAN relaxed the best in a periodic bicrystal, whose boundaries are about 21 Å apart, and this is the lowest that ended soundly, or the simplest that ties with it. It was then set between two perfect crystals at r²SCAN's lattice, which were held at the offset of that bicrystal's grains, and r²SCAN relaxed the 27 Å between them again, in a slab with about 7 Å or more of each. At 1.6 guests per nm², a learned potential proposed the guest's sites, r²SCAN relaxed 7 of them, and the lowest sound one was taken. Each denser cell starts from that site in a smaller repeat, with no new search, so it needn't be the lowest form at its coverage, and whether it would form wasn't calculated. Every cell was relaxed as a bicrystal with guests at one of its two boundaries, whose grains could part and slide, and then between perfect crystals as the clean one was. The guests are an ordered array, and not a random one. The dilute guest had no moment over 0.1 μB, so no cell has spin.", "tests": "On 15 ordered grain boundaries in 11 conductors, 25 Å of each crystal in the slab changed the resistance by at most 0.5%. Relaxing a region about 10 Å thicker around each of those boundaries changed its resistance by at most 2%. As a second code, SIESTA with TBtrans repeated 200 of our smaller ordered boundaries in PBEsol, on the same structures and by the same formula. Of those, 95 had a guest, and 183 were drawn at random. It gave no result on 2 more. Our DFT code's whole resistance differed from SIESTA's by a median 1.3%, and by at most 20%. In seven null tests, in which the guest was the host's own atom in a shaken supercell, the resistance came within 1.5% of the clean boundary's, and our margin for a real change is twice that. Without the refined run, what the guests add in the main method moved by a median 0.2% of the clean boundary's resistance, and by at most 3%, in 51 cells of 19 cases. A null test at copper's coherent twin was then 3.6% off, so without that run the margin is 7% at a boundary that reflects under a tenth.", "lab_check": "We found no usable measurement of what a known amount of an impurity adds to a boundary's resistance. On elemental metals' clean boundaries this method missed its lab check, as in earlier studies, since real polycrystals resisted up to several times as much.", "the_dilute_site": {"about": "In r²SCAN, PBEsol and RPBE, on r²SCAN's structures, scaled to each method's lattice, at a fixed length and at 0 K. A negative energy favours the boundary over the guest's lowest site in the bulk. In 20 tests, twice the area moved such an energy by about 0.04 eV on average (3 to 6% of the mean size), and by 0.2 eV at most. The lab check above isn't of these energies.", "sort": "an added atom", "distance_from_the_boundary's_plane_A": 1.17, "segregation_energy_eV": {"r²SCAN": -0.57, "PBEsol": -0.61, "RPBE": -0.4}}, "by_coverage": [{"guests_per_nm2": 1.6, "guests'_spacing_along_their_rows_and_between_those_A": [8.0, 7.8], "doubts": ["Some of these results are doubtful; see the notes after them."], "results": {"r²SCAN": {"specific_resistance_fOhm_m2": 0.29, "conductance_per_fOhm_m2": 0.8492, "perfect_crystal's_ballistic_conductance_per_fOhm_m2": 1.13, "percent_of_channels_reflected": 24.6, "program's_estimate_of_the_k_sum's_error_in_the_conductance_percent": 0.5}, "PBEsol": {"specific_resistance_fOhm_m2": 0.285, "conductance_per_fOhm_m2": 0.8536, "perfect_crystal's_ballistic_conductance_per_fOhm_m2": 1.13, "percent_of_channels_reflected": 24.3, "program's_estimate_of_the_k_sum's_error_in_the_conductance_percent": 0.5}, "LAK": {"specific_resistance_fOhm_m2": 0.301, "conductance_per_fOhm_m2": 0.8411, "perfect_crystal's_ballistic_conductance_per_fOhm_m2": 1.13, "percent_of_channels_reflected": 25.3, "program's_estimate_of_the_k_sum's_error_in_the_conductance_percent": 0.4}}, "clean_boundary's_specific_resistance_fOhm_m2": {"r²SCAN": 0.105, "PBEsol": 0.104, "LAK": 0.109}, "added_resistance_fOhm_m2": {"r²SCAN": 0.185, "PBEsol": 0.181, "LAK": 0.191}, "added_as_percent_of_the_clean": {"r²SCAN": 176, "PBEsol": 174, "LAK": 175}, "agreement": "All 3 methods with a value have it raise the resistance, by 174% to 176%.", "in_r²SCAN": {"guest's_neighbours_within_1.25_times_its_shortest_bonds_A": {"Cu": [1.99, 1.99, 2.01, 2.01, 2.02, 2.02, 2.12]}, "widening_over_the_clean_boundary_A": 0.1, "grains'_slide_from_the_start_A": 0.17, "largest_change_in_a_distance_under_3.5_A_from_the_start_A": 0.31, "guest's_Bader_charge_e": -1.02}, "notes_on_the_results": {"doubts": ["In r²SCAN and PBEsol and LAK this cell or the clean one lacks the second, refined self-consistent run, so their difference is less sure."]}}, {"guests_per_nm2": 3.19, "guests'_spacing_along_their_rows_and_between_those_A": [5.1, 6.2], "doubts": ["Some of these results are doubtful; see the notes after them."], "results": {"r²SCAN": {"specific_resistance_fOhm_m2": 0.396, "conductance_per_fOhm_m2": 0.7794, "perfect_crystal's_ballistic_conductance_per_fOhm_m2": 1.13, "percent_of_channels_reflected": 30.8, "program's_estimate_of_the_k_sum's_error_in_the_conductance_percent": 0.5}, "PBEsol": {"specific_resistance_fOhm_m2": 0.386, "conductance_per_fOhm_m2": 0.7859, "perfect_crystal's_ballistic_conductance_per_fOhm_m2": 1.13, "percent_of_channels_reflected": 30.3, "program's_estimate_of_the_k_sum's_error_in_the_conductance_percent": 0.4}, "LAK": {"specific_resistance_fOhm_m2": 0.415, "conductance_per_fOhm_m2": 0.767, "perfect_crystal's_ballistic_conductance_per_fOhm_m2": 1.13, "percent_of_channels_reflected": 31.8, "program's_estimate_of_the_k_sum's_error_in_the_conductance_percent": 0.6}}, "clean_boundary's_specific_resistance_fOhm_m2": {"r²SCAN": 0.105, "PBEsol": 0.104, "LAK": 0.109}, "added_resistance_fOhm_m2": {"r²SCAN": 0.291, "PBEsol": 0.282, "LAK": 0.306}, "added_as_percent_of_the_clean": {"r²SCAN": 277, "PBEsol": 271, "LAK": 280}, "agreement": "All 3 methods with a value have it raise the resistance, by 271% to 280%.", "in_r²SCAN": {"guest's_neighbours_within_1.25_times_its_shortest_bonds_A": {"Cu": [2.02, 2.02, 2.02, 2.02, 2.03, 2.03, 2.06]}, "widening_over_the_clean_boundary_A": 0.19, "grains'_slide_from_the_start_A": 0.09, "largest_change_in_a_distance_under_3.5_A_from_the_start_A": 0.52, "guest's_Bader_charge_e": -1.03}, "notes_on_the_results": {"doubts": ["In r²SCAN and PBEsol and LAK this cell or the clean one lacks the second, refined self-consistent run, so their difference is less sure."]}}, {"guests_per_nm2": 6.39, "guests'_spacing_along_their_rows_and_between_those_A": [2.5, 6.2], "doubts": ["Some of these results are doubtful; see the notes after them."], "results": {"r²SCAN": {"specific_resistance_fOhm_m2": 0.579, "conductance_per_fOhm_m2": 0.682, "perfect_crystal's_ballistic_conductance_per_fOhm_m2": 1.13, "percent_of_channels_reflected": 39.5, "program's_estimate_of_the_k_sum's_error_in_the_conductance_percent": 0.4}, "PBEsol": {"specific_resistance_fOhm_m2": 0.563, "conductance_per_fOhm_m2": 0.6901, "perfect_crystal's_ballistic_conductance_per_fOhm_m2": 1.13, "percent_of_channels_reflected": 38.8, "program's_estimate_of_the_k_sum's_error_in_the_conductance_percent": 0.4}, "LAK": {"specific_resistance_fOhm_m2": 0.61, "conductance_per_fOhm_m2": 0.6666, "perfect_crystal's_ballistic_conductance_per_fOhm_m2": 1.12, "percent_of_channels_reflected": 40.7, "program's_estimate_of_the_k_sum's_error_in_the_conductance_percent": 0.5}}, "clean_boundary's_specific_resistance_fOhm_m2": {"r²SCAN": 0.105, "PBEsol": 0.104, "LAK": 0.109}, "added_resistance_fOhm_m2": {"r²SCAN": 0.474, "PBEsol": 0.459, "LAK": 0.501}, "added_as_percent_of_the_clean": {"r²SCAN": 451, "PBEsol": 441, "LAK": 459}, "agreement": "All 3 methods with a value have it raise the resistance, by 441% to 459%.", "in_r²SCAN": {"guest's_neighbours_within_1.25_times_its_shortest_bonds_A": {"Cu": [2.0, 2.01, 2.01, 2.11, 2.11, 2.11, 2.12]}, "widening_over_the_clean_boundary_A": 0.32, "grains'_slide_from_the_start_A": 0.1, "largest_change_in_a_distance_under_3.5_A_from_the_start_A": 0.75, "guest's_Bader_charge_e": -0.92}, "notes_on_the_results": {"doubts": ["From its start at the searched site the grains slid by 0.1 Å, and neighbours' distances changed by up to 0.8 Å. So the boundary has changed its form, and the added resistance includes that.", "In r²SCAN and PBEsol and LAK this cell or the clean one lacks the second, refined self-consistent run, so their difference is less sure."]}}], "the_boundary": {"about": "In r²SCAN, for the clean boundary in the periodic bicrystal. A bond joins atoms within 3.05 Å. An atom is disturbed if its neighbours lie, as a root mean square, over a tenth of the shortest bond from their places in either grain.", "lattice_constants_A": [3.576, 3.576, 3.576], "energy_J_m2": 0.663, "excess_volume_A3_per_A2": 0.1, "repeat's_area_A2": 15.7, "the_boundary's_plane_is": "no mirror or glide plane", "disturbed_atoms_per_nm2": 57.5, "net_bonds_missing_per_nm2": 6.4, "shortest_distances_A": {"bicrystal": {"Cu–Cu": 2.41}, "bulk": {"Cu–Cu": 2.53}}}, "structure_at_6.39_guests_per_nm2": {"guest's_place_among_the_atoms_between_counted_from_0": 18, "repeat_in_the_plane_A": [[2.5284, 0.0, 0.0], [0.0, 6.1932, 0.0]], "lower_crystal": {"fills_the_heights_below_A": 7.459, "vectors_A": [[-2.5284, 0.0, 0.0], [0.0, -6.1932, 0.0], [1.2642, -2.0644, 0.7299]], "atoms_A": [["Cu", -0.002, 2.618, 10.744]]}, "atoms_between_A": [["Cu", -0.002, 4.684, 7.823], ["Cu", 1.263, 2.622, 8.553], ["Cu", -0.002, 0.558, 9.28], ["Cu", 1.263, 4.687, 10.011], ["Cu", -0.002, 2.624, 10.741], ["Cu", 1.263, 0.561, 11.466], ["Cu", -0.002, 4.691, 12.2], ["Cu", 1.263, 2.63, 12.928], ["Cu", -0.002, 0.566, 13.651], ["Cu", 1.263, 4.698, 14.392], ["Cu", -0.002, 2.638, 15.112], ["Cu", 1.263, 0.569, 15.832], ["Cu", -0.002, 4.701, 16.596], ["Cu", 1.263, 2.64, 17.3], ["Cu", -0.002, 0.589, 18.003], ["Cu", 1.263, 4.686, 18.819], ["Cu", -0.002, 2.555, 19.492], ["Cu", 1.263, 0.583, 20.285], ["C", -0.002, 5.081, 20.334], ["Cu", 1.263, 3.73, 21.34], ["Cu", -0.001, 5.753, 22.221], ["Cu", 1.263, 1.649, 22.731], ["Cu", -0.001, 3.663, 23.57], ["Cu", 1.263, 5.756, 24.339], ["Cu", -0.001, 1.621, 24.979], ["Cu", 1.263, 3.677, 25.755], ["Cu", -0.001, 5.74, 26.501], ["Cu", 1.263, 1.608, 27.186], ["Cu", -0.001, 3.668, 27.943], ["Cu", 1.263, 5.733, 28.676], ["Cu", -0.001, 1.602, 29.385], ["Cu", 1.263, 3.663, 30.129], ["Cu", -0.001, 5.727, 30.858], ["Cu", 1.263, 1.595, 31.579], ["Cu", -0.001, 3.658, 32.312], ["Cu", 1.263, 5.722, 33.043], ["Cu", -0.001, 1.592, 33.768], ["Cu", 1.263, 3.654, 34.5]], "upper_crystal": {"fills_the_heights_above_A": 34.863, "vectors_A": [[2.5284, 0.0, 0.0], [0.0, 6.1932, 0.0], [-1.2642, 2.0644, 0.7299]], "atoms_A": [["Cu", -0.001, 3.652, 32.309]]}}, "run_times": ["r²SCAN relaxation between two leads, in our DFT code (57 atoms): 13 s on one H200.", "r²SCAN relaxation of a bicrystal and its third vector, in our DFT code, 4 runs (116 to 233 atoms): 184 to 1,550 s each on 32 vCPUs (AMD EPYC, Intel Xeon).", "r²SCAN relaxation between two leads, in our DFT code, 3 runs (58 to 229 atoms): 164 to 1,157 s each on 32 vCPUs (AMD EPYC, Intel Xeon).", "r²SCAN transmission in our DFT code (317 atoms): 247 s on one H100.", "PBEsol transmission in our DFT code (317 atoms): 249 s on one H100.", "LAK transmission in our DFT code (317 atoms): 368 s on one H100.", "r²SCAN transmission in our DFT code, 3 runs (79 to 159 atoms): 612 to 2,256 s each on 32 vCPUs (AMD EPYC, AMD EPYC 9755, Intel Xeon).", "PBEsol transmission in our DFT code, 3 runs (79 to 159 atoms): 391 to 1,040 s each on 32 vCPUs (AMD EPYC, Intel Xeon).", "LAK transmission in our DFT code, 3 runs (79 to 159 atoms): 373 to 2,601 s each on 32 vCPUs (AMD EPYC, AMD EPYC 9755, Intel Xeon).", "r²SCAN relaxation of a bicrystal and its third vector, in our DFT code, 2 runs (58 to 59 atoms): 71 to 214 s each on 16 vCPUs (AMD EPYC)."]}